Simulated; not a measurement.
{"formula": "Ba10N5ICl4", "space_group": "R-3m", "property": "spin–orbit splittings at the band edges", "method": {"name": "r²SCAN with spin–orbit coupling", "program": "dft", "known_error": "In our tests on 11 semiconductors with no atom heavier than tellurium, r²SCAN's split-off energies were typically 5% under the measured ones (in Carrier and Wei, arXiv:cond-mat/0403409), while its gaps are usually too narrow, and its spin splittings have had only one test against measurement (Sakano et al., arXiv:1205.3005)."}, "notes": ["The bands, and so the gap, were made self-consistent with spin–orbit coupling, with no atom moved.", "The crystal has an inversion, which with time reversal keeps every level twofold, so no band's spins are split.", "Coordinates of k are in the reciprocal axes of the conventional cell.", "The remaining notes are on the crystal's structure and ground state.", "The gap in r²SCAN+rVV10 is typically 20 to 30% too narrow, by our tests."], "structure": {"cell": {"a": 4.097, "c": 115.808}, "sites": [["Ba", "6c", 0, 0, 0.0526], ["Ba", "6c", 0, 0, 0.1431], ["Ba", "6c", 0, 0, 0.2554], ["Ba", "6c", 0, 0, 0.346], ["Ba", "6c", 0, 0, 0.4511], ["N", "3a", 0, 0, 0], ["N", "6c", 0, 0, 0.2029], ["N", "6c", 0, 0, 0.3986], ["I", "3b", 0, 0, 0.5], ["Cl", "6c", 0, 0, 0.0978], ["Cl", "6c", 0, 0, 0.3007]], "relaxed_in": "r²SCAN+rVV10", "starting_structure": "a guess, made by putting other elements into another crystal's structure, and relaxing or resizing it with learned potentials"}, "values": {"r²SCAN_gap_without_the_coupling_eV": 1.23, "r²SCAN_gap_with_the_coupling_eV": 1.21, "valence_top_at": "zone-boundary point k = (0, 0.5, 1)", "conduction_bottom_at": "zone-boundary point k = (0, 0.5, 1)", "valence_spin_splitting_meV": 0, "valence_spin_splitting_coefficient_α_eV_Å": 0, "conduction_spin_splitting_meV": 0, "conduction_spin_splitting_coefficient_α_eV_Å": 0}, "ground_state": {"method": "r²SCAN+rVV10", "program": "dft", "energy_above_hull_meV_per_atom": 1, "magnetic_order": "none"}, "notes_on_the_results": {"notes": ["Without the coupling, neither edge is a threefold level that lies clear of the other bands, so no split-off energy is given."]}, "run_times": {"this_property": ["r²SCAN single point, 2 runs (20 atoms): 22 s (49 k-points) and 58 s (100 k-points) on 4 vCPUs (Intel Xeon).", "r²SCAN single point with band energies (20 atoms, 49 k-points, bands at 19 k-points): 12 s on 16 vCPUs (Intel Xeon).", "r²SCAN single point with band energies (20 atoms, 49 k-points, bands at 10 k-points): 24 s on 4 vCPUs (Intel Xeon).", "r²SCAN+SOC single point with band energies (20 atoms, 49 k-points, with a search for the band edges over many further k-points): 25 s on 16 vCPUs (Intel Xeon).", "Together these used 17 vCPU-minutes."]}}